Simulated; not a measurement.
{"material": "amorphous Zr₀.₇Ti₀.₃O₁.₄₅N₀.₃₆ on Si", "family": "amorphous insulators on silicon, germanium and other cubic channels", "design": {"channel": "Si", "host": "Zr", "guest": "Ti", "share": 0.3, "nitrogen": 0.2}, "what": "one periodic stack of amorphous Zr₀.₇Ti₀.₃O₁.₄₅N₀.₃₆ and Si(001), with two interfaces", "formula": "Ti12Zr28N18O69Si88", "method": "A stack is periodic, with two abrupt interfaces on Si(001), and has no native oxide, interlayer, hydrogen or fixed charge. The insulator has just enough extra anions to take the electrons of the faces' cut bonds. The insulator was melted and quenched between the faces by the learned potential PET-MAD, with every mass set to 25 u, under restraints that keep the channel whole, its back bonds free of anions, the anions apart and the film unpolarised. Then r²SCAN relaxed it for up to about eight steps at one k-point, with the channel's inner planes held, and lined up the two sides by the potentials at their atoms. The insulator's edges are medians over 6 cells of the glass alone, which PET-MAD quenched and r²SCAN relaxed. They are from PBE0 with 1/ε∞ of exact exchange, in one snapshot of PET-MAD's zero-point and 300 K vibrations. The channel's edges are HSE06's at r²SCAN's lattice, with the valence edge raised as spin–orbit coupling raises r²SCAN's. The code is our DFT code, but for the channel's lattice and spin–orbit shift and the glass's ε∞, which are VASP's.", "check_against_measurements": {"summary": "This method failed its check, against internal photoemission from one group on 12 channels and photoemission from seven groups on silicon. Between channels, a change in the insulator's conduction edge over the channel's valence edge was 0.68 eV off (root mean square), where 0.5 was allowed and predicting no change gives 0.70. A change of insulator was 0.69 eV off for electrons, against 0.64, and 0.87 for holes, against 0.92. Without silica, both were about twice as far off as predicting no change. Against internal photoemission, the conduction edges of insulators other than silica lay 0.5 eV too low on silicon, on average, and 0.5 eV too high on germanium. Barriers for holes were 0.7 eV too high on average, and Al₂O₃'s and HfO₂'s on silicon 0.9 to 2.3 eV too high. Nine of the alloy channels weren't compared, SiGe among them. The channel's gap, which the barrier for electrons subtracts, is unchecked, as are the density, the permittivity and the bonds.", "properties": {}}, "caveats": ["The potential feels no long-range field, and it sets where the ions near the interface end up, and so the interface's dipole. Melting eight pairs again in r²SCAN moved their mean barriers by up to 0.7 eV, and the standard errors leave that out.", "A stack has a gap if r²SCAN gives it over 0.3 eV at its one k-point. The others are averaged in, and the mean is unsound if they are the majority.", "By our own rule, a cell is partly crystallised if its cations' strongest Bragg peak is over half a perfect crystal's. Glassy ones have 0.15 to 0.4 of it, and some lie between.", "The hybrid's gaps of these glasses can miss those of real films by about 2 eV either way. Silica's is 9.9 eV against a measured 8.9 (Afanas'ev and Stesmans, 2000)."], "why_null": "On silicon, melts by this potential put the conduction edges of Al₂O₃, AlN and ZrO₂ 0.9 to 1.7 eV below those from internal photoemission, so such melts' barriers are left null where the cations are mostly Al or mostly Zr.", "against_photoemission": "This very pair wasn't compared. In the check's ZrO₂ on Si, the insulator's conduction edge over the channel's valence edge is 0.57 eV below the median of 3 series of measurements (whose values span 1.0 eV), and the barrier for holes is 0.30 eV above the median of 3 series of measurements (whose values span 0.6 eV). Nitrogen moves the valence edge, and this design may miss by another amount.", "this_stack": {"electron_barrier_ev": null, "hole_barrier_ev": null, "r2scan_gap_at_one_k_point_ev": 0.834}, "mean_of_all_stacks": {"electron_barrier_ev": null, "hole_barrier_ev": null, "percent_with_a_gap": 90.0}, "partly_crystallised": false, "strongest_bragg_peak_of_the_cations": 0.286, "mean_atom_of_the_channel_faces": {"bonds_to_insulator_anions": 2.0, "bonds_to_insulator_cations": 0.062, "bonds_along_the_face": 0.0, "share_with_under_four_bonds": 0.0}, "largest_force_left_ev_angstrom": 0.154, "quench_ps": 13.8, "structure_from_learned_potential": {"lattice_angstrom": [[10.88, 0.0, 0.0], [0.0, 10.88, 0.0], [0.0, 0.0, 29.023]], "sites_fractional": [["Si", 0.0344, 0.0357, 0.4701], ["Si", 0.236, 0.2487, 0.4601], ["Si", 0.9748, 0.4784, 0.4728], ["Si", 0.266, 0.7705, 0.464], ["Si", 0.4731, 0.9754, 0.4644], ["Si", 0.7658, 0.2638, 0.4746], ["Si", 0.5284, 0.5173, 0.4762], ["Si", 0.7292, 0.7325, 0.4663], ["Si", 0.114, 0.3823, 0.4194], ["Si", 0.3735, 0.1251, 0.4191], ["Si", 0.1248, 0.8829, 0.4211], ["Si", 0.3783, 0.618, 0.4255], ["Si", 0.6253, 0.372, 0.4262], ["Si", 0.8744, 0.1254, 0.4254], ["Si", 0.6222, 0.8729, 0.4202], ["Si", 0.8758, 0.6233, 0.4235], ["Si", 0.9948, 0.2487, 0.3748], ["Si", 0.2497, 0.0008, 0.3729], ["Si", 0.999, 0.7511, 0.3764], ["Si", 0.2505, 0.5012, 0.3759], ["Si", 0.5024, 0.2523, 0.376], ["Si", 0.7515, 0.0007, 0.3764], ["Si", 0.4971, 0.7452, 0.375], ["Si", 0.749, 0.4978, 0.3765], ["Si", 0.125, 0.125, 0.328], ["Si", 0.375, 0.375, 0.328], ["Si", 0.125, 0.625, 0.328], ["Si", 0.375, 0.875, 0.328], ["Si", 0.625, 0.125, 0.328], ["Si", 0.875, 0.375, 0.328], ["Si", 0.625, 0.625, 0.328], ["Si", 0.875, 0.875, 0.328], ["Si", 0.0, 0.0, 0.2811], ["Si", 0.25, 0.25, 0.2811], ["Si", 0.0, 0.5, 0.2811], ["Si", 0.25, 0.75, 0.2811], ["Si", 0.5, 0.0, 0.2811], ["Si", 0.75, 0.25, 0.2811], ["Si", 0.5, 0.5, 0.2811], ["Si", 0.75, 0.75, 0.2811], ["Si", 0.125, 0.375, 0.2343], ["Si", 0.375, 0.125, 0.2343], ["Si", 0.125, 0.875, 0.2343], ["Si", 0.375, 0.625, 0.2343], ["Si", 0.625, 0.375, 0.2343], ["Si", 0.875, 0.125, 0.2343], ["Si", 0.625, 0.875, 0.2343], ["Si", 0.875, 0.625, 0.2343], ["Si", 0.0, 0.25, 0.1874], ["Si", 0.25, 0.0, 0.1874], ["Si", 0.0, 0.75, 0.1874], ["Si", 0.25, 0.5, 0.1874], ["Si", 0.5, 0.25, 0.1874], ["Si", 0.75, 0.0, 0.1874], ["Si", 0.5, 0.75, 0.1874], ["Si", 0.75, 0.5, 0.1874], ["Si", 0.125, 0.125, 0.1406], ["Si", 0.375, 0.375, 0.1406], ["Si", 0.125, 0.625, 0.1406], ["Si", 0.375, 0.875, 0.1406], ["Si", 0.625, 0.125, 0.1406], ["Si", 0.875, 0.375, 0.1406], ["Si", 0.625, 0.625, 0.1406], ["Si", 0.875, 0.875, 0.1406], ["Si", 0.9987, 0.9999, 0.0919], ["Si", 0.2489, 0.254, 0.095], ["Si", 0.9998, 0.4952, 0.0909], ["Si", 0.2561, 0.7509, 0.0922], ["Si", 0.5046, 0.9911, 0.094], ["Si", 0.7495, 0.2544, 0.0902], ["Si", 0.4977, 0.5041, 0.0905], ["Si", 0.7536, 0.7471, 0.0912], ["Si", 0.1334, 0.3738, 0.0432], ["Si", 0.3685, 0.1164, 0.0542], ["Si", 0.1262, 0.8707, 0.046], ["Si", 0.3866, 0.6405, 0.04], ["Si", 0.6102, 0.3715, 0.042], ["Si", 0.8814, 0.1306, 0.0425], ["Si", 0.6331, 0.8751, 0.0429], ["Si", 0.873, 0.6171, 0.0417], ["Si", 0.0407, 0.2213, 0.9939], ["Si", 0.2421, 0.013, 0.0028], ["Si", 0.0267, 0.7243, 0.9985], ["Si", 0.2397, 0.5269, 0.9992], ["Si", 0.4927, 0.2077, 0.0004], ["Si", 0.7303, 0.0285, 0.9984], ["Si", 0.5432, 0.7418, 0.9854], ["Si", 0.7277, 0.5057, 0.9931], ["Zr", 0.0178, 0.5329, 0.7342], ["O", 0.6452, 0.7204, 0.6948], ["Zr", 0.3492, 0.3652, 0.9024], ["N", 0.4413, 0.9139, 0.8456], ["O", 0.9275, 0.2548, 0.5829], ["O", 0.275, 0.5484, 0.5874], ["Zr", 0.5457, 0.4485, 0.6919], ["Zr", 0.2673, 0.5413, 0.6603], ["O", 0.5422, 0.6446, 0.8519], ["N", 0.6221, 0.1312, 0.9795], ["O", 0.1426, 0.1129, 0.9795], ["N", 0.064, 0.0245, 0.6261], ["O", 0.0918, 0.3929, 0.7799], ["O", 0.6692, 0.9769, 0.7122], ["O", 0.9441, 0.2648, 0.838], ["Zr", 0.2547, 0.8257, 0.8463], ["O", 0.1507, 0.4303, 0.6954], ["O", 0.1978, 0.7194, 0.5094], ["Zr", 0.7515, 0.1775, 0.5942], ["O", 0.1575, 0.3608, 0.877], ["N", 0.9581, 0.0323, 0.8685], ["Zr", 0.6266, 0.2644, 0.9243], ["O", 0.8678, 0.5711, 0.7771], ["O", 0.0203, 0.7936, 0.8539], ["O", 0.63, 0.6166, 0.9701], ["N", 0.7677, 0.4394, 0.9409], ["N", 0.177, 0.8867, 0.7851], ["Ti", 0.449, 0.0466, 0.5701], ["Zr", 0.7623, 0.829, 0.7316], ["Zr", 0.9997, 0.9462, 0.8061], ["O", 0.913, 0.9185, 0.6939], ["Ti", 0.7576, 0.6051, 0.6506], ["O", 0.7941, 0.2268, 0.9001], ["N", 0.7829, 0.7114, 0.8755], ["Zr", 0.6645, 0.541, 0.8916], ["Zr", 0.2566, 0.9487, 0.6316], ["O", 0.3106, 0.3342, 0.4962], ["O", 0.1366, 0.1495, 0.4847], ["Zr", 0.2621, 0.3626, 0.7501], ["O", 0.9544, 0.7661, 0.5912], ["O", 0.2664, 0.0395, 0.5691], ["O", 0.0004, 0.0035, 0.5229], ["Ti", 0.8125, 0.844, 0.5706], ["Zr", 0.5258, 0.7569, 0.6432], ["O", 0.6857, 0.2652, 0.7957], ["N", 0.8653, 0.0884, 0.7729], ["O", 0.3889, 0.3786, 0.6437], ["O", 0.6002, 0.4797, 0.7652], ["N", 0.1204, 0.1222, 0.8019], ["O", 0.1778, 0.7842, 0.613], ["O", 0.0106, 0.273, 0.9422], ["O", 0.9853, 0.7884, 0.9514], ["N", 0.0829, 0.163, 0.7156], ["Ti", 0.7623, 0.4289, 0.7822], ["O", 0.817, 0.1587, 0.6678], ["O", 0.3812, 0.9277, 0.7345], ["O", 0.1318, 0.6185, 0.7779], ["O", 0.5592, 0.0849, 0.7809], ["Zr", 0.0226, 0.7983, 0.6575], ["N", 0.7908, 0.5112, 0.5923], ["O", 0.3498, 0.1053, 0.6605], ["Ti", 0.4675, 0.2129, 0.6439], ["O", 0.3418, 0.9693, 0.9647], ["Zr", 0.9226, 0.3761, 0.8938], ["Zr", 0.1194, 0.6514, 0.5653], ["O", 0.5366, 0.8055, 0.9338], ["O", 0.2492, 0.6306, 0.8599], ["O", 0.7334, 0.9516, 0.8614], ["Zr", 0.2266, 0.0567, 0.746], ["O", 0.1658, 0.2955, 0.5749], ["O", 0.6983, 0.7724, 0.6079], ["N", 0.0169, 0.519, 0.5272], ["O", 0.7923, 0.9613, 0.9545], ["N", 0.3792, 0.5069, 0.7238], ["N", 0.5624, 0.571, 0.6298], ["O", 0.6292, 0.8246, 0.7871], ["N", 0.2208, 0.9864, 0.8825], ["O", 0.6306, 0.6277, 0.4839], ["O", 0.3767, 0.7295, 0.787], ["O", 0.89, 0.6773, 0.686], ["O", 0.8864, 0.8048, 0.783], ["Zr", 0.7092, 0.1464, 0.7317], ["O", 0.1265, 0.6179, 0.9837], ["Ti", 0.994, 0.2201, 0.772], ["O", 0.7206, 0.2224, 0.5256], ["O", 0.8724, 0.3469, 0.7452], ["Ti", 0.4959, 0.9266, 0.7816], ["Ti", 0.9517, 0.4363, 0.5806], ["O", 0.574, 0.0929, 0.6135], ["Zr", 0.1181, 0.1471, 0.8715], ["N", 0.5316, 0.3958, 0.8788], ["Ti", 0.1615, 0.5044, 0.8367], ["Zr", 0.3233, 0.3719, 0.5635], ["Zr", 0.4488, 0.5609, 0.7981], ["Ti", 0.9073, 0.6733, 0.8336], ["O", 0.5087, 0.4685, 0.5303], ["O", 0.5644, 0.2599, 0.6984], ["O", 0.1279, 0.6632, 0.6931], ["O", 0.3513, 0.2022, 0.761], ["Zr", 0.4886, 0.2393, 0.8179], ["O", 0.305, 0.4787, 0.9525], ["O", 0.7333, 0.4829, 0.6893], ["O", 0.4185, 0.2179, 0.5775], ["N", 0.425, 0.2332, 0.9465], ["O", 0.4337, 0.8943, 0.6053], ["O", 0.0471, 0.5291, 0.6174], ["Zr", 0.0846, 0.1272, 0.568], ["Ti", 0.6258, 0.4682, 0.583], ["Zr", 0.784, 0.1245, 0.8429], ["O", 0.1696, 0.9046, 0.6945], ["O", 0.371, 0.8715, 0.4785], ["Zr", 0.6063, 0.8188, 0.867], ["O", 0.6246, 0.3231, 0.6127], ["N", 0.3337, 0.4206, 0.814], ["Zr", 0.8873, 0.8794, 0.9051], ["O", 0.7859, 0.8028, 0.5107], ["O", 0.3607, 0.7166, 0.6731], ["O", 0.5786, 0.1448, 0.8705], ["O", 0.9984, 0.5373, 0.8607], ["O", 0.5188, 0.0269, 0.5147], ["Ti", 0.9708, 0.079, 0.6772], ["O", 0.8708, 0.3705, 0.4816], ["Zr", 0.2524, 0.7626, 0.7369], ["O", 0.7986, 0.0048, 0.5818], ["O", 0.3414, 0.1948, 0.8615], ["O", 0.7744, 0.4551, 0.8464], ["Zr", 0.3937, 0.0434, 0.9033]]}, "structure_after_r2scan": {"lattice_angstrom": [[10.88, 0.0, 0.0], [0.0, 10.88, 0.0], [0.0, 0.0, 29.023]], "sites_fractional": [["Si", 0.0273, 0.0294, 0.4716], ["Si", 0.2289, 0.2407, 0.4619], ["Si", 0.977, 0.4758, 0.4699], ["Si", 0.2625, 0.7717, 0.467], ["Si", 0.4702, 0.9731, 0.4659], ["Si", 0.7629, 0.2688, 0.4766], ["Si", 0.5204, 0.5201, 0.4746], ["Si", 0.7226, 0.7301, 0.4661], ["Si", 0.1134, 0.3752, 0.4187], ["Si", 0.3715, 0.1231, 0.4209], ["Si", 0.1223, 0.8814, 0.4225], ["Si", 0.371, 0.6195, 0.4262], ["Si", 0.6235, 0.3746, 0.4271], ["Si", 0.8702, 0.1257, 0.4278], ["Si", 0.6189, 0.8729, 0.4207], ["Si", 0.872, 0.6224, 0.4239], ["Si", 0.9914, 0.2448, 0.3746], ["Si", 0.2484, 0.9994, 0.3736], ["Si", 0.998, 0.7498, 0.3765], ["Si", 0.2485, 0.4993, 0.3757], ["Si", 0.5011, 0.2507, 0.3766], ["Si", 0.7499, 0.0003, 0.3768], ["Si", 0.4944, 0.7442, 0.3752], ["Si", 0.7476, 0.497, 0.3761], ["Si", 0.125, 0.125, 0.328], ["Si", 0.375, 0.375, 0.328], ["Si", 0.125, 0.625, 0.328], ["Si", 0.375, 0.875, 0.328], ["Si", 0.625, 0.125, 0.328], ["Si", 0.875, 0.375, 0.328], ["Si", 0.625, 0.625, 0.328], ["Si", 0.875, 0.875, 0.328], ["Si", 0.0, 0.0, 0.2811], ["Si", 0.25, 0.25, 0.2811], ["Si", 0.0, 0.5, 0.2811], ["Si", 0.25, 0.75, 0.2811], ["Si", 0.5, 0.0, 0.2811], ["Si", 0.75, 0.25, 0.2811], ["Si", 0.5, 0.5, 0.2811], ["Si", 0.75, 0.75, 0.2811], ["Si", 0.125, 0.375, 0.2343], ["Si", 0.375, 0.125, 0.2343], ["Si", 0.125, 0.875, 0.2343], ["Si", 0.375, 0.625, 0.2343], ["Si", 0.625, 0.375, 0.2343], ["Si", 0.875, 0.125, 0.2343], ["Si", 0.625, 0.875, 0.2343], ["Si", 0.875, 0.625, 0.2343], ["Si", 0.0, 0.25, 0.1874], ["Si", 0.25, 0.0, 0.1874], ["Si", 0.0, 0.75, 0.1874], ["Si", 0.25, 0.5, 0.1874], ["Si", 0.5, 0.25, 0.1874], ["Si", 0.75, 0.0, 0.1874], ["Si", 0.5, 0.75, 0.1874], ["Si", 0.75, 0.5, 0.1874], ["Si", 0.125, 0.125, 0.1406], ["Si", 0.375, 0.375, 0.1406], ["Si", 0.125, 0.625, 0.1406], ["Si", 0.375, 0.875, 0.1406], ["Si", 0.625, 0.125, 0.1406], ["Si", 0.875, 0.375, 0.1406], ["Si", 0.625, 0.625, 0.1406], ["Si", 0.875, 0.875, 0.1406], ["Si", 0.001, 1.0, 0.0921], ["Si", 0.2491, 0.2533, 0.0958], ["Si", 0.0007, 0.4956, 0.0923], ["Si", 0.2573, 0.7506, 0.0928], ["Si", 0.5058, 0.9899, 0.0947], ["Si", 0.7516, 0.2522, 0.0911], ["Si", 0.4993, 0.5033, 0.0913], ["Si", 0.7536, 0.7474, 0.0919], ["Si", 0.1332, 0.375, 0.0451], ["Si", 0.3707, 0.1167, 0.0558], ["Si", 0.1295, 0.872, 0.0467], ["Si", 0.3889, 0.6401, 0.0413], ["Si", 0.6133, 0.3689, 0.0434], ["Si", 0.8859, 0.1326, 0.043], ["Si", 0.6343, 0.8756, 0.0433], ["Si", 0.8777, 0.6202, 0.0438], ["Si", 0.046, 0.2251, 0.9946], ["Si", 0.2477, 0.0133, 0.004], ["Si", 0.0288, 0.7282, 0.9997], ["Si", 0.2383, 0.5282, 0.003], ["Si", 0.4968, 0.2065, 0.0027], ["Si", 0.7352, 0.0296, 0.0007], ["Si", 0.5478, 0.7369, 0.9877], ["Si", 0.7382, 0.5026, 0.9979], ["Zr", 0.0387, 0.5326, 0.7376], ["O", 0.6216, 0.7229, 0.7016], ["Zr", 0.361, 0.3687, 0.9077], ["N", 0.4456, 0.9205, 0.8476], ["O", 0.9189, 0.2519, 0.5802], ["O", 0.2459, 0.541, 0.5914], ["Zr", 0.5842, 0.4581, 0.685], ["Zr", 0.3044, 0.553, 0.6606], ["O", 0.5677, 0.6419, 0.8476], ["N", 0.6269, 0.1326, 0.9826], ["O", 0.1464, 0.1144, 0.9834], ["N", 0.0501, 0.0179, 0.6291], ["O", 0.1244, 0.4017, 0.7815], ["O", 0.6787, 0.9745, 0.7122], ["O", 0.951, 0.2816, 0.8377], ["Zr", 0.2536, 0.834, 0.8472], ["O", 0.1793, 0.4522, 0.6966], ["O", 0.1947, 0.7242, 0.5136], ["Zr", 0.744, 0.1813, 0.5954], ["O", 0.1785, 0.3744, 0.8748], ["N", 0.9617, 0.0425, 0.866], ["Zr", 0.6387, 0.2704, 0.9287], ["O", 0.8875, 0.5835, 0.7797], ["O", 0.0272, 0.8054, 0.8533], ["O", 0.6394, 0.6128, 0.9767], ["N", 0.7814, 0.442, 0.9453], ["N", 0.1785, 0.8968, 0.7854], ["Ti", 0.4491, 0.051, 0.5709], ["Zr", 0.7648, 0.8218, 0.7301], ["Zr", 0.9985, 0.9558, 0.8031], ["O", 0.9311, 0.9355, 0.7056], ["Ti", 0.8261, 0.6068, 0.6285], ["O", 0.8036, 0.2339, 0.9011], ["N", 0.7938, 0.7255, 0.8791], ["Zr", 0.6665, 0.5542, 0.8998], ["Zr", 0.2774, 0.929, 0.634], ["O", 0.295, 0.3273, 0.4997], ["O", 0.1302, 0.1415, 0.4876], ["Zr", 0.2933, 0.3779, 0.7498], ["O", 0.9465, 0.7613, 0.593], ["O", 0.2695, 0.0297, 0.5734], ["O", 0.9937, 0.9907, 0.5247], ["Ti", 0.8126, 0.8489, 0.5688], ["Zr", 0.5405, 0.7545, 0.6435], ["O", 0.6892, 0.2805, 0.7955], ["N", 0.8674, 0.1093, 0.7733], ["O", 0.3779, 0.3732, 0.6431], ["O", 0.647, 0.5005, 0.7562], ["N", 0.1245, 0.1299, 0.8002], ["O", 0.1714, 0.7877, 0.6128], ["O", 0.0238, 0.2778, 0.9417], ["O", 0.9903, 0.7951, 0.9525], ["N", 0.0848, 0.1738, 0.7147], ["Ti", 0.7826, 0.4378, 0.7866], ["O", 0.8118, 0.1664, 0.6682], ["O", 0.3841, 0.9381, 0.7372], ["O", 0.1492, 0.6271, 0.7809], ["O", 0.5684, 0.0871, 0.7816], ["Zr", 0.0236, 0.8205, 0.6602], ["N", 0.7716, 0.5145, 0.5721], ["O", 0.3488, 0.1053, 0.6634], ["Ti", 0.4603, 0.2184, 0.6459], ["O", 0.3452, 0.9707, 0.9645], ["Zr", 0.9245, 0.3849, 0.8963], ["Zr", 0.1085, 0.6517, 0.566], ["O", 0.5466, 0.7841, 0.9333], ["O", 0.2492, 0.6439, 0.8656], ["O", 0.7344, 0.9627, 0.8641], ["Zr", 0.2317, 0.066, 0.7436], ["O", 0.1591, 0.2776, 0.5798], ["O", 0.7103, 0.7589, 0.6072], ["N", 0.0269, 0.5176, 0.5236], ["O", 0.7979, 0.9644, 0.9565], ["N", 0.4144, 0.5186, 0.7198], ["N", 0.5242, 0.572, 0.6258], ["O", 0.6294, 0.8256, 0.7892], ["N", 0.2227, 0.9976, 0.8831], ["O", 0.621, 0.6305, 0.4858], ["O", 0.3819, 0.7355, 0.7874], ["O", 0.875, 0.7159, 0.6815], ["O", 0.8774, 0.8161, 0.7865], ["Zr", 0.7054, 0.1462, 0.7313], ["O", 0.1268, 0.6192, 0.986], ["Ti", 0.0016, 0.2307, 0.771], ["O", 0.7104, 0.2291, 0.5272], ["O", 0.8997, 0.3729, 0.7462], ["Ti", 0.4982, 0.9288, 0.7833], ["Ti", 0.923, 0.4263, 0.5651], ["O", 0.572, 0.1027, 0.6157], ["Zr", 0.123, 0.1574, 0.869], ["N", 0.542, 0.4152, 0.8967], ["Ti", 0.1627, 0.5213, 0.841], ["Zr", 0.3052, 0.3669, 0.5663], ["Zr", 0.4872, 0.5788, 0.7872], ["Ti", 0.9112, 0.6864, 0.8355], ["O", 0.4916, 0.4695, 0.5283], ["O", 0.569, 0.2684, 0.6991], ["O", 0.1198, 0.6778, 0.6956], ["O", 0.3569, 0.2068, 0.7614], ["Zr", 0.4934, 0.2443, 0.8163], ["O", 0.3035, 0.474, 0.9575], ["O", 0.76, 0.5047, 0.6693], ["O", 0.4148, 0.2193, 0.5786], ["N", 0.4293, 0.2287, 0.9488], ["O", 0.4509, 0.8985, 0.6066], ["O", 0.9785, 0.5273, 0.614], ["Zr", 0.0831, 0.1117, 0.5702], ["Ti", 0.6051, 0.4768, 0.5792], ["Zr", 0.786, 0.1355, 0.8432], ["O", 0.1794, 0.9136, 0.6951], ["O", 0.3698, 0.8697, 0.4825], ["Zr", 0.6146, 0.8217, 0.8661], ["O", 0.6202, 0.3407, 0.6159], ["N", 0.3975, 0.4243, 0.8085], ["Zr", 0.8942, 0.8905, 0.9062], ["O", 0.7812, 0.802, 0.5105], ["O", 0.3585, 0.7438, 0.6714], ["O", 0.5891, 0.1629, 0.8713], ["O", 0.0057, 0.5474, 0.8636], ["O", 0.5188, 0.0286, 0.5155], ["Ti", 0.9677, 0.0901, 0.6793], ["O", 0.8739, 0.371, 0.49], ["Zr", 0.253, 0.7711, 0.7383], ["O", 0.7871, 0.0056, 0.5839], ["O", 0.3497, 0.2044, 0.8622], ["O", 0.7785, 0.4696, 0.8508], ["Zr", 0.3962, 0.0529, 0.9041]]}, "definitions": "The barrier for holes is the channel's valence edge less the insulator's, and that for electrons is the insulator's conduction edge less the channel's. By our own rule, the glass's valence edge passes over one filled level for every 20 anions, which in oxides usually puts it 0.2 to 0.7 eV under the highest, and with nitrogen can put it further. Its conduction edge passes over up to as many empty levels that are spread over fewer than ten atoms.", "run_times": ["r²SCAN and HSE06 on the channel's crystal in our DFT code (8 atoms): 26 s on 16 vCPUs (Intel Xeon).", "melt, quench and vibrations of the glass with PET-MAD, 6 runs (104 atoms): 1,707 to 2,319 s each on 4 vCPUs (AMD EPYC).", "r²SCAN relaxation of the glass in our DFT code, 6 runs (104 atoms): 176 to 435 s each on 16 vCPUs (AMD EPYC, Intel Xeon).", "levels of the glass in our DFT code, once with HSE06 and twice with dielectric-dependent PBE0, 6 runs (104 atoms): 239 to 404 s each on 16 vCPUs (AMD EPYC, Intel Xeon).", "melt and quench of the insulator on the channel with PET-MAD, 10 runs (215 atoms): 553 to 1,482 s each on 16 vCPUs (AMD EPYC, Intel Xeon).", "r²SCAN relaxation of the stack in our DFT code, 10 runs (215 atoms): 117 to 419 s each on 16 vCPUs (AMD EPYC, Intel Xeon)."]}